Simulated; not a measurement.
{"formula": "MgTe", "space_group": "Cmcm", "property": "refractive index and optical absorption", "method": {"name": "r²SCAN+rVV10 by independent particles, moved to HSE06's gap, without excitons, local fields, phonons or spin–orbit coupling", "program": "dft", "known_error": "In our tests on 54 crystals with direct gaps over 1.2 eV, it missed the refractive index measured below the gap by 3% on average, while Abbe numbers were about a quarter too high, and absorption near the edge was often only half the measured."}, "notes": ["Local fields would lower the index and the absorption most for light polarised perpendicular to its layers. In our tests on four layered semiconductors, that index less the one within the layers was 0.2 to 0.6 too high, so a large birefringence may be half the real one, and a small one many times too small or of the wrong sign. If p, d or f levels of Te form a band edge, spin–orbit coupling mixes them, which can brighten a weak or forbidden transition, though not one that parity forbids, and can shrink the spread between polarisations.", "The onsets share the error of HSE06's gap. In our tests on 150 semiconductors to which it gave 1 to 4 eV, HSE06 missed the measured gap by 0.3 eV on average, and was up to about 1 eV too narrow in ionic ones.", "Coordinates of k are in the reciprocal axes of the conventional cell.", "The remaining notes are on the crystal's structure and ground state.", "The gap in r²SCAN+rVV10 is typically 20 to 30% too narrow, by our tests.", "With spin–orbit coupling a gap in r²SCAN+rVV10 is usually too narrow, so it needn't be nearer the real one than the gap without."], "caution": "Some of these results are doubtful; see the notes after them.", "values": {"refractive_index_at_long_wavelengths": 2.2, "electronic_permittivity": 4.86, "refractive_index_at_589_nm": 2.33, "refractive_index_at_589_nm_by_polarisation": {"along a": 2.33, "along b": 2.29, "along c": 2.37}, "birefringence_at_long_wavelengths": 0.064, "birefringence_at_589_nm": 0.075, "abbe_number": 13, "onset_of_direct_absorption_at_1_per_μm_eV": 3.49, "onset_above_band_gap_eV": 0.3, "onset_of_direct_absorption_at_10_per_μm_eV": 4.14, "direct_absorption_at_589_nm_per_μm": 0, "efficiency_of_an_ideal_solar_cell_0.5_μm_thick_by_direct_absorption_percent": 1.2}, "structure": {"cell": {"a": 4.657, "b": 13.435, "c": 4.7}, "sites": [["Mg", "4c", 0, 0.2489, 0.25], ["Te", "4c", 0, 0.8677, 0.25]], "relaxed_in": "r²SCAN+rVV10", "starting_structure": "a calculated one from the Open Quantum Materials Database"}, "ground_state": {"method": "r²SCAN+rVV10", "program": "dft", "energy_above_hull_meV_per_atom": 133, "magnetic_order": "none"}, "notes_on_the_results": {"notes": ["Every transition is moved up by 0.29 eV, which makes the least direct gap 3.30 eV, as in HSE06. The band gap in HSE06 is 3.19 eV, and without phonons nothing is absorbed between the two.", "The transition across r²SCAN+rVV10's least direct gap, at a point near k = (0.11, 0, 0), is weak: its Kane energy 2|p|²/m is 0.03 eV, as a mean over polarisations (0.08 along a, 0.00 along b and 0.00 along c). The first transition at that point whose mean Kane energy is 1 eV or more lies 0.35 eV higher.", "Some polarisation reaches 1 per μm at 3.45 eV, and at 3.77 eV all of them do, a spread of 0.32 eV. By axis, it is first reached at 3.77 eV along a, 3.45 eV along b and 3.66 eV along c.", "Up to 10 eV, the mean ε₂, smoothed by 0.1 eV, has a peak of 16 at 5.2 eV.", "Sunlight (AM1.5G) offers 1.1 mA/cm² above the band gap of 3.19 eV, of which a film 500 nm thick on a mirror, with no reflection at its front, absorbs 0.5 by direct transitions. With only the radiative loss of a perfect absorber with that gap, a film's efficiency would be 1.2%.", "Spin–orbit coupling, which is left out, narrows the least direct gap by 0.18 eV, and may move the onsets by as much.", "The remaining notes are on the crystal's structure and ground state.", "The crystal lies 133 meV per atom above another structure of this formula, a measured one (COD 1538744) in space group P6_3mc."]}, "run_times": {"this_property": ["HSE06 single point with band energies (4 atoms, 75 k-points, bands at 9 k-points): 10 s on 16 vCPUs (Intel Xeon).", "r²SCAN+rVV10 single point with independent-particle optics (4 atoms, 120 k-points, 60-point k-mesh for the optics, 52 bands, k·p interpolation between the k-points): 28 s on 4 vCPUs (Intel Xeon).", "r²SCAN+rVV10 single point with independent-particle optics (4 atoms, 120 k-points, 1 k-point for the optics, 11 empty bands): 13 s on 4 vCPUs (Intel Xeon).", "Together these used 5.4 vCPU-minutes."]}}